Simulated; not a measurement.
{"formula": "ZrFeAl", "space_group": "Amm2", "property": "Bader charges", "method": {"name": "r²SCAN, with Bader's analysis of the density", "program": "our DFT code", "known_error": "In our tests on over 100 crystals, our DFT code's and VASP's mean charges of an element differed by 0.01 e in the median, and by about 0.3 e at most, in perchlorates, where our DFT code's match a calculation with all the electrons."}, "notes": ["Sites are numbered by element in the order of the structure's list, and are given only where an element's atoms differ by 0.05 e or more.", "A Bader charge is not an oxidation state: in a salt it's usually smaller, and in an alloy it also counts how the atoms share the space.", "Our own script averages the atoms' charges, and gives any maximum of the density on a bond between two like atoms of a non-metal or metalloid to those atoms.", "Electrons between the atoms, as in an electride, count as an atom's unless the density has a maximum there.", "The remaining notes are on the crystal's structure and ground state.", "r²SCAN puts the magnetic metals Cr, Fe and Co too low in energy beside many of their compounds, so one that has been made can seem unstable, most of all where that element is among its competing phases.", "r²SCAN can give a metal moments that are too large, or that the real one lacks, and can choose the wrong order."], "caution": "The crystal's structure or ground state is in some doubt; see the notes after the results.", "values": {"mean_charges_e": {"Zr": 1.19, "Fe": -1.12, "Al": -0.07}, "charges_of_unlike_sites_e": {"Fe1": -0.86, "Fe2": -1.74, "Fe3": -0.95, "Al1": 0.12, "Al2": -0.25}, "mean_basin_volumes_Å3": {"Zr": 15.7, "Fe": 17.8, "Al": 15.0}}, "structure": {"cell": {"a": 8.466, "b": 5.165, "c": 8.872}, "sites": [["Zr", "4c", 0.1802, 0, 0], ["Zr", "4c", 0.3055, 0, 0.3339], ["Fe", "2a", 0, 0, 0.4983], ["Fe", "2b", 0.5, 0, 0.834], ["Fe", "4d", 0, 0.2403, 0.2557], ["Al", "4c", 0.2419, 0, 0.6733], ["Al", "4e", 0.5, 0.2451, 0.078]], "relaxed_in": "r²SCAN", "starting_structure": "a calculated one from the Materials Project"}, "ground_state": {"method": "r²SCAN", "program": "our DFT code", "energy_above_hull_meV_per_atom": 9, "magnetic_order": "ferrimagnetic", "kind_of_order_is_decided_in_this_method": false}, "notes_on_the_results": {"notes": ["The remaining notes are on the crystal's structure and ground state.", "The magnetic order is undecided, since the lowest states are too close to rank with confidence."]}, "run_times": {"this_property": ["Our DFT code, r²SCAN single point with Bader charges (12 atoms, 512 k-points, spin-polarised): 72 s on 16 vCPUs (AMD EPYC)."]}}